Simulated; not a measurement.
{"formula": "Ti3O5(OH)2", "space_group": "C2/m", "property": "the gap in a hybrid made for molecules, with unscreened exchange at long range", "method": {"name": "a long-range corrected hybrid, starting from the crystal as relaxed in r²SCAN+rVV10", "program": "dft", "settings": {"hybrid": "LC-wPBE"}, "run_in": "LC-ωPBE", "as_run": ["The DFT code calculated the crystal as relaxed in r²SCAN+rVV10, with no atom moved, in LC-ωPBE, which has no exact exchange at short range and 100% at long range, on PBE."], "in_general": "CAM-B3LYP (Yanai et al., 2004) and LC-ωPBE (Vydrov and Scuseria, 2006) lack a crystal's screening. Spin–orbit coupling and zero-point motion are left out. Allowing for those, in our tests CAM-B3LYP's gaps were 1 to 3 eV too wide in semiconductors and main-group oxides, and LC-ωPBE's 4 to 5, reaching 5 and 7 with partly filled d shells. CAM-B3LYP was within about 1 eV in alkali halides and alkaline-earth fluorides. The DFT code gives the levels and the moments. Our own scripts find the band edges, taking levels between the k-mesh's points from a like hybrid of shorter range."}, "notes": ["The DFT code calculated the crystal as relaxed in r²SCAN+rVV10, with no atom moved, in LC-ωPBE, which has no exact exchange at short range and 100% at long range, on PBE."], "structure": {"cell": {"a": 15.793, "b": 3.724, "c": 9.412, "beta": 98.29}, "sites": [["Ti", "4i", 0.1229, 0, 0.349], ["Ti", "4i", 0.1736, 0, 0.0172], ["Ti", "4i", 0.2286, 0, 0.7162], ["O", "4i", 0.0131, 0, 0.3581], ["O", "4i", 0.0779, 0, 0.1165], ["O", "4i", 0.133, 0, 0.8322], ["O", "4i", 0.1695, 0, 0.545], ["O", "4i", 0.2393, 0, 0.244], ["O", "4i", 0.2936, 0, 0.9545], ["O", "4i", 0.3467, 0, 0.6699], ["H", "4i", 0.0163, 0, 0.104], ["H", "4i", 0.044, 0, 0.6983]], "relaxed_in": "r²SCAN+rVV10", "starting_structure": "a calculated one from the Materials Project"}, "values": {"band_gap_by_LC-ωPBE_in_eV": 10.34}, "notes_on_the_results": {"notes": ["Band gap (LC-ωPBE): 10.34 eV, indirect, from a point near k = (0.22, 0.13, 0.2) to the zone-boundary point k = (1, 0, 0). The least direct gap is 10.40 eV, at a point near k = (0.3, 0, 0.2). r²SCAN+rVV10's own gap is 3.54 eV, and its least direct gap is 3.59 eV. Here k is in the reciprocal axes of the conventional cell."]}, "run_times": {"this_calculation": ["LC-ωPBE single point (24 atoms, 25 k-points): 61 s on 16 vCPUs (AMD EPYC).", "The DFT code, double-range-separated hybrid single point with band energies (24 atoms, 25 k-points, bands at 11 k-points): 5.0 min on 16 vCPUs (Intel Xeon).", "Together these used 97 vCPU-minutes."]}}